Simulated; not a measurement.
{"material": "amorphous Si₅₅Al₄₅ oxynitride with 46% N", "family": "silicate glasses and oxynitrides", "design": {"base": "Si", "second": "Al", "second_percent": 45, "third": null, "third_percent": 0, "fourth": null, "fourth_percent": 0, "nitrogen": 46}, "nominal_atomic_percent": {"Al": 18.42, "N": 27.17, "O": 31.9, "Si": 22.51}, "method": "One cell of this glass, which learned potentials quenched from the melt and DFT then relaxed. One cell's values scatter about the glass's. Springs kept the hot anions from pairing. So fast a quench leaves more disorder than a real glass has, and the composition may really crystallise or unmix. VASP then calculated the cells in r²SCAN+rVV10 at one k-point, without spin. A cell counts as relaxed if no force is over 0.15 eV/Å. A learned potential proposes how the ions follow a strain or a field, and directions in which it slides are pinned. That can leave one cell's modulus a fifth too high. The moduli are Voigt's averages, an upper bound. Neighbours are counted within 1.32 times the cation's usual distance to its three nearest anions, and their means are over the cations. The mean bond length averages each kind of bond's median. The formation energy is from the elements' crystals and molecules, whose runs had their own cutoff and k-meshes, with no correction. The electrons' responses are plain r²SCAN's. The spectrum is of independent electrons on a finer mesh, with the empty bands raised by HSE06's shift. Tauc's line is fitted where α is 30,000 to 200,000 per cm, and no gap is given where it ends well below the cells' lowest transitions. The index is at 633 nm, from ε∞ in a finite field, with that spectrum's dispersion.", "check_against_measurements": {"summary": "Against measurements on dense films and bulk glasses of oxides and oxynitrides, this method's mean error, and its root-mean-square error in a change, were: density 1% low and 5% (45 cases); Young's modulus 18% low and 21% (29 cases); index 1% high and 3% (34 cases); dielectric constant κ 3% low and 37% (76 cases); Tauc gap 13% low and 23% (31 cases, and 1 with no value). Over amorphous materials of all sorts, they were 1% high and 2% for 50 bond lengths, and 1% high and 13% for 53 coordination numbers. No formation energy or thermal conductivity was compared.", "properties": {"density": {"bar": "met", "least_change_taken_as_resolved": "12%"}, "Young's modulus": {"bar": "missed, with an error in a change of 21% (23% among films), against a bar of 11% and 64% for predicting no change", "least_change_taken_as_resolved": "26%"}, "refractive index": {"bar": "missed, with an error in a change of 4.1% among films, against a bar of 3.5% and 19% for predicting no change", "least_change_taken_as_resolved": "7%"}, "dielectric constant κ": {"bar": "missed, with an error in a change of 37% (45% among films), against a bar of 15% and 90% for predicting no change", "least_change_taken_as_resolved": "45%"}, "Tauc gap": {"bar": "missed, with an error in a change of 23%, against a bar of 9% and 39% for predicting no change", "least_change_taken_as_resolved": "26%"}, "mean bond length": {"bar": "missed, with an error in a change of 2.7% among films, against a bar of 2% and 22% for predicting no change", "least_change_taken_as_resolved": "4%"}, "mean coordination number": {"bar": "missed, with an error in a change of 13% (15% among films), against a bar of 10% and 69% for predicting no change", "least_change_taken_as_resolved": "17%"}}}, "atoms_in_the_cell": {"Al": 18, "N": 28, "O": 33, "Si": 24}, "density_g_per_cm3": 2.786, "youngs_modulus_gpa": 166.011, "mean_coordination": 4.119, "mean_bond_length_angstrom": 1.762, "formation_energy_ev_per_atom": -2.11, "bulk_modulus_gpa": 110.908, "shear_modulus_gpa": 66.377, "failures": [], "structure_from_the_learned_potential": {"cubic_cell_side_angstrom": 10.758, "positions_angstrom": {"Al": [[1.784, 1.482, 5.508], [2.644, 6.574, 1.138], [10.67, 6.946, 8.043], [2.103, 6.316, 6.206], [10.707, 5.77, 10.381], [0.699, 8.515, 1.052], [9.295, 8.719, 5.987], [8.02, 3.739, 8.097], [6.525, 1.669, 3.781], [4.129, 5.794, 3.493], [6.257, 2.984, 10.403], [3.193, 9.117, 2.444], [5.213, 7.691, 9.103], [0.953, 2.252, 2.609], [7.036, 4.932, 2.45], [6.282, 4.42, 4.955], [7.705, 9.58, 8.375], [5.176, 2.067, 6.533]], "N": [[2.909, 5.002, 7.34], [2.987, 7.233, 3.037], [4.839, 1.674, 3.023], [7.716, 2.565, 9.394], [0.211, 6.608, 3.861], [10.442, 9.685, 5.038], [4.195, 10.201, 1.31], [8.548, 7.217, 5.253], [0.708, 6.433, 1.151], [4.343, 9.299, 9.287], [0.237, 5.903, 6.487], [2.531, 8.362, 0.581], [1.989, 10.586, 6.256], [9.525, 6.739, 9.401], [2.024, 8.091, 5.528], [9.444, 4.479, 5.155], [6.169, 3.864, 6.815], [10.508, 1.502, 9.593], [8.891, 5.281, 2.561], [7.36, 3.395, 3.693], [9.827, 3.642, 7.841], [6.144, 6.066, 4.041], [5.101, 4.14, 9.492], [1.177, 9.133, 2.844], [3.564, 2.487, 5.475], [10.581, 8.592, 7.359], [6.345, 0.991, 5.492], [1.139, 3.15, 5.984]], "O": [[6.207, 4.406, 0.954], [7.235, 8.026, 2.832], [3.667, 9.793, 4.053], [2.809, 5.256, 4.925], [9.5, 10.658, 2.788], [8.177, 9.846, 6.647], [6.188, 10.125, 7.629], [7.624, 6.854, 0.445], [3.057, 5.371, 10.337], [10.163, 2.895, 3.012], [4.405, 1.121, 7.805], [8.629, 1.344, 0.78], [1.162, 6.07, 9.026], [7.087, 8.0, 8.927], [4.043, 5.444, 1.667], [4.764, 4.11, 3.922], [10.357, 4.097, 10.478], [7.912, 9.525, 0.88], [2.27, 0.05, 10.023], [6.429, 8.842, 5.097], [5.136, 6.486, 7.809], [1.629, 3.424, 9.034], [1.1, 1.36, 1.18], [1.008, 0.957, 3.908], [5.197, 6.731, 10.53], [9.615, 7.85, 1.838], [0.024, 9.88, 0.216], [6.882, 0.452, 2.482], [5.589, 1.566, 0.359], [8.401, 10.666, 9.374], [7.323, 5.38, 8.682], [4.243, 9.353, 6.642], [2.414, 3.1, 3.05]], "Si": [[7.917, 6.699, 9.58], [9.064, 3.866, 3.596], [0.794, 0.508, 10.61], [8.794, 1.352, 9.899], [2.334, 4.883, 8.934], [4.562, 10.296, 7.963], [5.173, 0.753, 1.662], [1.544, 7.709, 3.819], [3.34, 9.692, 10.628], [10.217, 6.35, 2.34], [4.784, 5.199, 0.135], [3.826, 2.761, 3.716], [7.08, 7.495, 4.366], [0.131, 10.316, 3.58], [0.02, 3.139, 9.245], [8.315, 0.1, 1.712], [5.639, 4.982, 8.119], [0.816, 9.359, 6.257], [3.132, 9.524, 5.509], [9.884, 6.147, 5.123], [6.67, 10.191, 5.992], [2.667, 3.919, 6.007], [10.57, 4.108, 6.416], [8.039, 8.046, 1.461]]}}, "structure_relaxed_by_dft": {"cubic_cell_side_angstrom": 10.742, "positions_angstrom": {"Al": [[1.783, 1.481, 5.504], [2.641, 6.559, 1.146], [10.655, 6.935, 8.032], [2.113, 6.312, 6.211], [10.7, 5.752, 10.368], [0.681, 8.495, 1.052], [9.278, 8.713, 5.98], [8.009, 3.732, 8.07], [6.512, 1.664, 3.77], [4.122, 5.783, 3.495], [6.241, 2.976, 10.377], [3.182, 9.097, 2.43], [5.216, 7.683, 9.085], [0.95, 2.247, 2.612], [7.021, 4.924, 2.435], [6.273, 4.417, 4.944], [7.703, 9.56, 8.354], [5.169, 2.071, 6.532]], "N": [[2.917, 4.993, 7.327], [2.989, 7.225, 3.036], [4.826, 1.668, 3.005], [7.701, 2.561, 9.369], [0.204, 6.606, 3.86], [10.428, 9.683, 5.04], [4.193, 10.166, 1.294], [8.529, 7.202, 5.268], [0.716, 6.398, 1.163], [4.313, 9.274, 9.258], [0.245, 5.892, 6.48], [2.507, 8.339, 0.567], [1.993, 10.577, 6.26], [9.518, 6.734, 9.399], [2.023, 8.084, 5.532], [9.425, 4.468, 5.155], [6.165, 3.864, 6.8], [10.495, 1.491, 9.566], [8.872, 5.278, 2.569], [7.343, 3.391, 3.677], [9.82, 3.635, 7.833], [6.129, 6.059, 4.029], [5.083, 4.138, 9.474], [1.168, 9.112, 2.841], [3.56, 2.479, 5.464], [10.558, 8.585, 7.359], [6.325, 0.998, 5.483], [1.144, 3.15, 5.969]], "O": [[6.196, 4.392, 0.942], [7.254, 8.021, 2.842], [3.64, 9.794, 4.029], [2.815, 5.261, 4.916], [9.482, 10.635, 2.78], [8.149, 9.831, 6.626], [6.181, 10.127, 7.642], [7.613, 6.828, 0.457], [3.058, 5.37, 10.328], [10.147, 2.89, 3.015], [4.391, 1.137, 7.805], [8.618, 1.343, 0.773], [1.166, 6.061, 9.013], [7.085, 7.989, 8.918], [4.04, 5.43, 1.671], [4.761, 4.099, 3.918], [10.338, 4.083, 10.473], [7.886, 9.506, 0.862], [2.262, 0.052, 10.006], [6.405, 8.829, 5.087], [5.132, 6.484, 7.787], [1.635, 3.418, 9.038], [1.092, 1.364, 1.179], [1.011, 0.952, 3.903], [5.2, 6.725, 10.511], [9.613, 7.835, 1.812], [0.012, 9.868, 0.228], [6.869, 0.444, 2.475], [5.591, 1.554, 0.35], [8.405, 10.64, 9.355], [7.314, 5.37, 8.672], [4.269, 9.374, 6.601], [2.408, 3.108, 3.041]], "Si": [[7.908, 6.683, 9.574], [9.043, 3.859, 3.595], [0.785, 0.511, 10.591], [8.777, 1.352, 9.872], [2.346, 4.873, 8.922], [4.549, 10.292, 7.957], [5.164, 0.741, 1.65], [1.545, 7.695, 3.82], [3.323, 9.666, 10.606], [10.207, 6.331, 2.339], [4.777, 5.191, 0.135], [3.82, 2.754, 3.705], [7.066, 7.482, 4.37], [0.129, 10.295, 3.574], [0.023, 3.129, 9.233], [8.3, 0.096, 1.699], [5.623, 4.972, 8.102], [0.813, 9.358, 6.265], [3.128, 9.521, 5.494], [9.868, 6.136, 5.119], [6.633, 10.178, 5.989], [2.67, 3.916, 5.988], [10.56, 4.102, 6.408], [8.031, 8.035, 1.457]]}}, "run_times": ["melt and quench on the learned potential PET-MAD-S 1.6 (with VASP's single points, to correct its pressure), 6 runs (100 to 105 atoms): 5,376 to 6,246 s each on 4 vCPUs (AMD EPYC).", "r²SCAN+rVV10 relaxation in VASP, 6 runs (100 to 105 atoms): 241 to 412 s each on 16 vCPUs (AMD EPYC, Intel Xeon).", "r²SCAN response to a field in VASP, 4 runs (100 to 105 atoms): 430 to 1,194 s each on 16 vCPUs (AMD EPYC, Intel Xeon).", "r²SCAN+rVV10 force constants in VASP, 4 runs (100 to 105 atoms): 381 to 483 s each on 16 vCPUs (AMD EPYC, Intel Xeon).", "r²SCAN+rVV10 elastic constants in VASP, 6 runs (100 to 105 atoms): 684 to 1,093 s each on 16 vCPUs (AMD EPYC).", "HSE06 levels in VASP, 4 runs (100 to 105 atoms): 106 to 130 s each on 16 vCPUs (AMD EPYC, Intel Xeon).", "r²SCAN optical spectrum in VASP, 4 runs (100 to 105 atoms): 432 to 658 s each on 16 vCPUs (AMD EPYC, Intel Xeon)."]}